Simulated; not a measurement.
{"formula": "Sc2O2Se", "space_group": "P-3m1", "property": "orbital make-up of the electronic states", "method": {"name": "r²SCAN, with Löwdin's projections of the states", "program": "our DFT code", "known_error": "In our tests on 61 crystals, our DFT code and VASP agreed within 0.05 eV on a centre and 1 point on a share nine times in ten, but another choice of orbitals often changes a share by 10 to 60% of itself, and typically moves a centre by 0.1 eV, or by 0.3 for an early metal's d and 0.7 for a metal's p."}, "notes": ["Our DFT code projects the states on free atoms' orbitals, made orthogonal by Löwdin's method, and our own script averages over energy, so counts and shares are approximate.", "A shell's centre is the mean energy of the middle 80% of its filled states, over all its element's atoms, and its marks are the means around their 10% and 90% points. Its count includes its share of the bonds, so a formally empty shell has one too.", "What a shell has below the lowest energy that is counted, as in the 2s bands of N, O and F, is left out, so its count can be short.", "Energies are from the valence-band top, and states are counted down to −12 eV. A shell may have gaps between its marks, so its centre is a mean and needn't be a level. Weight in a distant band can pull a mark far out, and the centre too.", "The shares of the highest filled and the lowest empty state are means over any states that are degenerate with them. Those within 0.3 eV can differ, since a flatter band nearby can outweigh that state.", "The rest of the states lies in shells that aren't named, such as most elements' outer s, or in no orbital, as between the atoms. Most metals' empty p shells aren't projected on, so their neighbours' counts and shares take in part of that weight.", "The d shell of Sc is wide enough to take in part of the neighbours' states, so its weight in the filled states can be too high.", "These states are calculated without spin–orbit coupling, which would split Se 4p.", "The remaining notes are on the crystal's structure and ground state.", "The gap in r²SCAN is typically 20 to 30% too narrow, by our tests."], "caution": "The crystal's structure or ground state is in some doubt; see the notes after the results.", "structure": {"cell": {"a": 3.58, "c": 6.451}, "sites": [["Sc", "2d", "1/3", "2/3", 0.296], ["O", "2d", "1/3", "2/3", 0.6256], ["Se", "1a", 0, 0, 0]], "relaxed_in": "r²SCAN", "starting_structure": "a calculated one from the Alexandria database"}, "values": {"filled_shells": {"Sc 3d": {"electrons_per_atom": 1.3, "centre_eV": -4.15, "lower_mark_eV": -5.7, "upper_mark_eV": -1.7}, "O 2p": {"electrons_per_atom": 5.0, "centre_eV": -4.53, "lower_mark_eV": -5.7, "upper_mark_eV": -2.8}, "Se 4p": {"electrons_per_atom": 4.8, "centre_eV": -2.55, "lower_mark_eV": -4.9, "upper_mark_eV": -1.0}}, "shares_within_0.3_eV_of_the_valence_band_top_percent": {"Se 4p": 82, "Sc 3d": 11, "O 2p": 6, "the rest": 1}, "shares_within_0.3_eV_of_the_conduction_band_bottom_percent": {"Sc 3d": 92, "O 2p": 4, "the rest": 3}, "shares_of_the_highest_filled_state_percent": {"Se 4p": 86, "O 2p": 7, "Sc 3d": 6, "the rest": 1}, "shares_of_the_lowest_empty_state_percent": {"Sc 3d": 93, "O 2p": 3, "the rest": 4}}, "ground_state": {"method": "r²SCAN", "program": "our DFT code", "energy_above_hull_meV_per_atom": 11, "magnetic_order": "none"}, "notes_on_the_results": {"notes": ["The remaining notes are on the crystal's structure and ground state.", "Another structure of this formula, one built by analogy with a form of Sc₂O₂S, in space group P6_3/mmc, lies 11 meV per atom below the crystal."]}, "run_times": {"this_property": ["Our DFT code, r²SCAN single point with density of states (5 atoms, 256 k-points, 2,916-point k-mesh for the density of states): 12 s on 4 vCPUs (AMD EPYC)."]}}